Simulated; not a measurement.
{"formula": "CaGeO3", "space_group": "Pnma", "property": "Seebeck coefficient against doping and temperature", "of": {"carriers": "electrons"}, "method": {"name": "Boltzmann equation at a constant relaxation time, on HSE06's bands with spin–orbit coupling, as our own script fitted them to its levels and r²SCAN's", "program": "The DFT code and BoltzTraP2 26.3.1"}, "notes": ["BoltzTraP2 interpolated the bands from 183 k-points that symmetry leaves distinct, and misses further points near the edges by about 2 meV.", "Each mass is that of one parabolic band with as many electrons and the same conductivity or Seebeck coefficient.", "The values without an axis are for grains of all orientations side by side.", "While one sign of carrier conducts, the coefficient depends on how the relaxation time changes with energy, and not on its length. The second set of values has scattering in proportion to the density of states, which in doped crystals missed measurements by more, nearly always falling short, and sometimes had the wrong sign.", "The highest power factor is sought among the dopings of 10¹⁷ to 10²¹ per cm³ that give the coefficient the carriers' own sign, and leave the Fermi level within 0.5 eV of the gap.", "Doping only moves the Fermi level in the static crystal's bands, which is crude at 10²¹ per cm³. Phonon drag and polarons are left out, and whether the crystal can be so doped or so heated isn't calculated.", "The remaining notes are on the crystal's structure and ground state.", "A real form can lie above another if it is made at high pressure or temperature. DFT can also misrank two forms, as r²SCAN puts rutile above anatase, and hcp Co above bcc.", "The gap in r²SCAN is typically 20 to 30% too narrow, by our tests."], "caution": "Some of these results are doubtful; see the notes after them.", "values": {"net_doping_per_cm3": [1e+18, 1e+19, 1e+20, 1e+21], "seebeck_coefficient_microvolt_per_K": {"300 K": [-391, -202, -62, null], "600 K": [-481, -286, -115, null], "900 K": [-534, -337, -155, null]}, "seebeck_coefficient_with_scattering_by_density_of_states_microvolt_per_K": {"300 K": [-343, -160, -41, null], "600 K": [-434, -241, -82, null], "900 K": [-486, -291, -116, null]}, "seebeck_coefficient_by_axis_microvolt_per_K": {"a": {"300 K": [-391, -201, -62, null], "600 K": [-480, -285, -114, null], "900 K": [-533, -336, -154, null]}, "b": {"300 K": [-391, -202, -62, null], "600 K": [-481, -286, -115, null], "900 K": [-534, -338, -155, null]}, "c": {"300 K": [-392, -202, -63, null], "600 K": [-482, -287, -116, null], "900 K": [-536, -339, -157, null]}}, "conductivity_over_relaxation_time_1e18_per_ohm_m_s": {"300 K": [0.062, 0.62, 6.0, null], "600 K": [0.061, 0.61, 6.0, null], "900 K": [0.06, 0.6, 5.9, null]}, "conductivity_over_relaxation_time_by_axis_1e18_per_ohm_m_s": {"a": {"300 K": [0.072, 0.72, 6.9, null], "600 K": [0.071, 0.7, 6.8, null], "900 K": [0.069, 0.69, 6.7, null]}, "b": {"300 K": [0.061, 0.61, 5.9, null], "600 K": [0.06, 0.6, 5.8, null], "900 K": [0.059, 0.59, 5.8, null]}, "c": {"300 K": [0.053, 0.53, 5.3, null], "600 K": [0.053, 0.53, 5.2, null], "900 K": [0.052, 0.52, 5.2, null]}}, "fermi_level_above_the_conduction_band_bottom_eV": {"300 K": [-0.05, 0.02, 0.17, null], "600 K": [-0.16, -0.03, 0.15, null], "900 K": [-0.29, -0.1, 0.13, null]}, "conductivity_mass_in_electron_masses": {"300 K": [0.45, 0.45, 0.47, null], "600 K": [0.46, 0.46, 0.47, null], "900 K": [0.47, 0.47, 0.48, null]}, "seebeck_mass_in_electron_masses": {"300 K": [0.45, 0.45, 0.46, null], "600 K": [0.45, 0.45, 0.46, null], "900 K": [0.46, 0.46, 0.46, null]}, "highest_power_factor_over_relaxation_time_1e10_W_per_m_K2_s": {"300 K": 2.8, "600 K": 7.9, "900 K": 14}, "doping_at_that_power_factor_per_cm3": {"300 K": 3e+19, "600 K": 8e+19, "900 K": 1e+20}, "seebeck_coefficient_at_that_power_factor_microvolt_per_K": {"300 K": -130, "600 K": -132, "900 K": -132}, "gap_of_these_bands_eV": 3.89}, "structure": {"cell": {"a": 5.285, "b": 7.449, "c": 5.261}, "sites": [["Ca", "4c", 0.035, 0.25, 0.493], ["Ge", "4a", 0, 0, 0], ["O", "4c", 0.4882, 0.25, 0.5676], ["O", "8d", 0.2145, 0.5351, 0.7136]], "relaxed_in": "r²SCAN", "starting_structure": "a calculated one from the Materials Project"}, "ground_state": {"method": "r²SCAN", "program": "dft", "energy_above_hull_meV_per_atom": 65, "magnetic_order": "none"}, "notes_on_the_results": {"notes": ["The bands are r²SCAN's, corrected by a fit to HSE06's own levels at 40 k-points. Near the edges the fit misses a point that is left out of it by about 4 meV, on average.", "The bands have a gap of 3.89 eV, against a gap of 2.88 eV in r²SCAN with spin–orbit coupling.", "Within 0.3 eV of their bottom, the conduction bands have minima at Γ (one valley).", "A null Seebeck coefficient at one doping is where the Fermi level would lie over 0.5 eV beyond the gap, which wasn't calculated.", "The remaining notes are on the crystal's structure and ground state.", "The crystal lies 65 meV per atom above another structure of this formula, one from the Materials Project in space group I4_1/a."], "on_the_method": {"known_error": "In our only tests with gaps over 1 eV in r²SCAN, on three oxides and TiCoSb, whose gaps reach 2.2 eV, it fell short of all 14 measured coefficients, typically by a third."}}, "run_times": {"this_property": ["r²SCAN+SOC single point with band energies, 6 runs (20 atoms, 54 k-points): from 11 s (bands at 4 k-points) to 53 s (bands at 68 k-points) on 16 vCPUs (AMD EPYC), summing to 2.6 min.", "Gaussian-process model of a hybrid's correction to the bands, 3 runs: 1 to 2 s each on 4 vCPUs (Intel Xeon), summing to 5 s.", "HSE06+SOC single point with band energies, 3 runs (20 atoms, 24 k-points, light settings): from 2.1 min (bands at 9 k-points) to 2.6 min (bands at 12 k-points) on 16 vCPUs (AMD EPYC), summing to 7.2 min.", "BoltzTraP2, band interpolation and Boltzmann transport (20 atoms, 15 bands, 183 irreducible k-points): 6 s on 4 vCPUs (Intel Xeon).", "BoltzTraP2, band interpolation and search for valleys (20 atoms, 15 bands, 183 irreducible k-points): 2 s on 4 vCPUs (Intel Xeon).", "Together these used 2.6 vCPU-hours."]}}